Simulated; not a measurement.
{"formula": "RbUO3Br", "space_group": "P2_1/m", "property": "orbital make-up of the electronic states", "method": {"name": "r²SCAN, with Löwdin's projections of the states", "program": "our DFT code", "known_error": "In our tests on 61 crystals, our DFT code and VASP agreed within 0.05 eV on a centre and 1 point on a share nine times in ten, but another choice of orbitals often changes a share by 10 to 60% of itself, and typically moves a centre by 0.1 eV, or by 0.3 for an early metal's d and 0.7 for a metal's p."}, "notes": ["Our DFT code projects the states on free atoms' orbitals, made orthogonal by Löwdin's method, and our own script averages over energy, so counts and shares are approximate.", "A shell's centre is the mean energy of the middle 80% of its filled states, over all its element's atoms, and its marks are the means around their 10% and 90% points. Its count includes its share of the bonds, so a formally empty shell has one too.", "What a shell has below the lowest energy that is counted, as in the 2s bands of N, O and F, is left out, so its count can be short.", "Energies are from the valence-band top, and states are counted down to −12 eV, or −17 for Rb 4p. A shell may have gaps between its marks, so its centre is a mean and needn't be a level. Weight in a distant band can pull a mark far out, and the centre too.", "In reality the 5f states of U are much changed by spin–orbit coupling and by correlation, which are left out, so their figures are only a rough guide.", "The shares of the highest filled and the lowest empty state are means over any states that are degenerate with them. Those within 0.3 eV can differ, since a flatter band nearby can outweigh that state.", "The rest of the states lies in shells that aren't named, such as most elements' outer s, or in no orbital, as between the atoms. Most metals' empty p shells aren't projected on, so their neighbours' counts and shares take in part of that weight.", "The d shell of U is wide enough to take in part of the neighbours' states, so its weight in the filled states can be too high.", "These states are calculated without spin–orbit coupling, which would split Br 4p and Rb 4p.", "The remaining notes are on the crystal's structure and ground state.", "Where empty 5f levels set the gap, that in r²SCAN can be far narrower than a hybrid functional's, and we haven't tested it against measurement.", "With spin–orbit coupling a gap in r²SCAN is usually too narrow, so it needn't be nearer the real one than the gap without."], "values": {"filled_shells": {"Rb 4p": {"electrons_per_atom": 6.0, "centre_eV": -8.98, "lower_mark_eV": -9.1, "upper_mark_eV": -8.9}, "U 6d": {"electrons_per_atom": 1.7, "centre_eV": -3.34, "lower_mark_eV": -4.1, "upper_mark_eV": -2.1}, "U 5f": {"electrons_per_atom": 2.6, "centre_eV": -1.96, "lower_mark_eV": -3.2, "upper_mark_eV": -0.7}, "O 2p": {"electrons_per_atom": 4.4, "centre_eV": -2.56, "lower_mark_eV": -3.9, "upper_mark_eV": -0.8}, "Br 4p": {"electrons_per_atom": 5.4, "centre_eV": -1.1, "lower_mark_eV": -2.1, "upper_mark_eV": -0.5}}, "shares_within_0.3_eV_of_the_valence_band_top_percent": {"O 2p": 60, "Br 4p": 18, "U 5f": 14, "the rest": 8}, "shares_within_0.3_eV_of_the_conduction_band_bottom_percent": {"U 5f": 97, "Br 4p": 1, "O 2p": 1}, "shares_of_the_highest_filled_state_percent": {"O 2p": 68, "U 5f": 20, "Br 4p": 2, "the rest": 9}, "shares_of_the_lowest_empty_state_percent": {"U 5f": 100}}, "structure": {"cell": {"a": 7.366, "b": 4.17, "c": 9.058, "beta": 104.08}, "sites": [["Rb", "2e", 0.1319, 0.25, 0.2419], ["U", "2e", 0.3943, 0.25, 0.8331], ["O", "2e", 0.1645, 0.25, 0.8765], ["O", "2e", 0.548, 0.25, 0.0823], ["O", "2e", 0.6148, 0.25, 0.7777], ["Br", "2e", 0.7575, 0.25, 0.4224]], "relaxed_in": "r²SCAN", "starting_structure": "a calculated one, made by putting other elements into a structure from the Materials Project or the Crystallography Open Database and relaxing it with the learned potential PET-OMat"}, "ground_state": {"method": "r²SCAN", "program": "our DFT code", "energy_above_hull_meV_per_atom": 0, "magnetic_order": "none"}, "notes_on_the_results": {"notes": ["The highest energy at which Rb 4p holds most of the states is −8.82 eV, and the next band begins 4.40 eV above that."]}, "run_times": {"this_property": ["Our DFT code, r²SCAN single point with density of states (12 atoms, 72 k-points, 728-point k-mesh for the density of states): 16 s on 16 vCPUs (AMD EPYC)."]}}